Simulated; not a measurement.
{"formula": "La2C", "space_group": "Cmce", "property": "relaxed structure and formation energy", "method": {"name": "r²SCAN+rVV10", "program": "our DFT code", "known_error": "On layered crystals in our tests, it missed measured formation enthalpies by 0.08 eV per atom and volumes by 1.9% on average. Its competing phases and elements may have used any of our builds. Put on one zero, their energies agreed within 0.13 meV per atom in nine of ten, but about one magnetic run in fifty ended in another state."}, "notes": ["A learned potential took the relaxation's first steps, and DFT finished it. No distortion of lower symmetry was looked for, except any that an order of spins or orbitals brings, so the crystal may be unstable against one.", "The hull is built from a list of measured and predicted phases of these elements, in the same method. Most of those were relaxed by a learned potential and then loosely by DFT, which in a few left the potential's cell as it was.", "The states at the Fermi level are averaged over about 0.1 eV."], "structure": {"cell": {"a": 3.712, "b": 6.461, "c": 13.764}, "sites": [["La", "8f", 0, 0.1642, 0.3947], ["C", "4a", 0, 0, 0]], "relaxed_in": "r²SCAN+rVV10", "before_relaxation": {"source": "a calculated one from the Alexandria database", "space_group": "Cmce", "cell": {"a": 3.728, "b": 6.469, "c": 13.881}, "sites": [["La", "8f", 0, 0.1645, 0.3958], ["C", "4a", 0, 0, 0]]}}, "values": {"formation_energy_eV_per_atom": -0.221, "energy_above_hull_meV_per_atom": 0, "cohesive_energy_eV_per_atom": 5.61, "band_gap_eV": 0.0, "states_at_fermi_level_per_eV_per_atom": 0.6, "unenhanced_sommerfeld_coefficient_mJ_per_K2_per_mol_of_atoms": 1.4, "density_g_per_cm3": 5.83, "volume_Å3_per_atom": 27.51, "magnetic_order": "none", "dimensions_of_bonding": 2, "is_polar": false, "nearest_neighbours_Å": {"La–C": 2.58}, "neighbours": {"La": "3 C (2 at 2.58 and 1 at 2.61 Å) and 9 La at 3.59 to 3.73 Å", "C": "6 La (4 at 2.58 and 2 at 2.61 Å) [CLa₆ octahedron]"}, "lowest_mixture_of_other_formulas": [{"formula": "La4C5", "space_group": "Pbam", "share_of_atoms": 0.6, "formation_energy_eV_per_atom": -0.309, "structure_is_by_analogy": true}, {"formula": "La", "share_of_atoms": 0.4}], "energy_above_that_mixture_meV_per_atom": -35}, "repeats": [{"of": "relaxation and ground state", "report": ["VASP relaxed La₂C again in r²SCAN+rVV10, from our DFT code's structure but with its own starting spins, with VASP's own PAW files and energies of the elements. Our DFT code's values are in brackets.", "It has space group Cmce, with a = 3.711 Å (3.712 Å), b = 6.455 Å (6.461 Å), c = 13.800 Å (13.764 Å), and no atom shifted by more than 0.003 Å within the cell.", "Formation energy: −0.221 eV per atom (−0.221).", "Volume: 27.54 Å³ per atom (27.51).", "Gap: 0.00 eV (0.00)."], "run_times": {"this_calculation": ["The learned potential PET-OMat, finite-difference Hessian to precondition DFT's relaxation, 2 runs (6 atoms): 11 to 12 s each on 4 vCPUs (AMD EPYC)."]}}], "notes_on_the_results": {"notes": ["Through its 3 C, La shares edges with 3 La, and corners with 9 La (La–C–La 92 to 180°).", "The strongest bonds, judged by their lengths, form layers, and the shortest contact between those is La–La at 4.39 Å.", "The formation energy is relative to double hcp La and graphite.", "Another structure of this formula, one built by analogy with a form of Sm₂C, in space group R-3m, is level with the crystal, and has nearly the same volume.", "No lower state came from starting with parallel or opposed spins."]}, "run_times": {"relaxation_and_ground_state": ["The learned potential PET-MAD, first guess at the structure, which DFT may not use (6 atoms): 16 s on 4 vCPUs (AMD EPYC).", "Our DFT code, r²SCAN+rVV10 single point, 9 runs (6 atoms): from 8 s (192 k-points, light settings) to 38 s (192 k-points, spin-polarised, light settings) on 4 vCPUs (AMD EPYC), summing to 3.1 min.", "Our DFT code, r²SCAN+rVV10 single point, 2 runs (12 atoms, 96 k-points, spin-polarised, light settings): 9 to 10 s each on 16 vCPUs (AMD EPYC).", "Our DFT code, r²SCAN+rVV10 relaxation, 2 runs (6 atoms, 300 k-points): 8 s (2 steps) and 12 s (7 steps) on 16 vCPUs (AMD EPYC).", "Our DFT code, r²SCAN+rVV10 single point with band energies (6 atoms, 324 k-points, bands at 242 k-points): 10 s on 16 vCPUs (AMD EPYC).", "Together these used 27 vCPU-minutes."]}}